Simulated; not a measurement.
{"formula": "SmTe", "space_group": "Fm-3m", "property": "the elastic constants, and the bulk, shear and Young's moduli, in a hybrid", "method": {"name": "small strains in a hybrid, starting from the crystal as relaxed in HSEsol", "program": "dft", "run_in": "HSEsol", "as_run": ["There are no elastic constants in HSEsol. It has little or no gap there, and r²SCAN, which puts its 4f levels at the Fermi level, can't correct its stresses for the coarse k-mesh."], "in_general": "The crystal is strained slightly along each independent direction, in the hybrid that relaxed it and its own magnetic order. Each cell's atoms are relaxed on a coarse k-mesh, and r²SCAN's change of stress on a fine one corrects for that, except in a magnetic or correlated insulator, or where a strain nearly closes r²SCAN's gap. The moduli are Hill's means at 0 K. The DFT code relaxes the crystal and each strained cell's atoms, and gives the stresses. Our own scripts combine them and fit the constants.", "caveats": ["Its ground states have the 4f electrons of Sm in the valence, without multiplets, so a moment is a spin moment alone. The real Sm²⁺ ion has no moment in its ground state, since its orbital moment cancels its spin. So the magnetic order here isn't real, though in our tests with r²SCAN+U it moved the gap by 0.5 eV."]}, "values": {"bulk_modulus_in_GPa": null, "shear_modulus_in_GPa": null, "Young's_modulus_in_GPa": null}, "structure": {"cell": {"a": 6.548}, "sites": [["Sm", "4a", 0, 0, 0], ["Te", "4b", 0.5, 0.5, 0.5]], "relaxed_in": "HSEsol", "starting_structure": "a measured one from the Crystallography Open Database"}, "notes_on_the_results": {"notes": ["There are no elastic constants in HSEsol. It has little or no gap there, and r²SCAN, which puts its 4f levels at the Fermi level, can't correct its stresses for the coarse k-mesh."]}}